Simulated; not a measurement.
{"film": "amorphous InGaZnO₄ (cooled at 3 K/ps)", "defect": "one added H", "series": "Added H atoms in amorphous InGaZnO₄ (cooled at 3 K/ps), from site to site", "method": "Plane-wave PAW DFT in our DFT code, at the one k-point (¼, ¼, ¼) and at the film's own fixed lattice. r²SCAN found the structures, with the middle of a smooth cutoff at 330 eV in the searches and then at 540 eV. HSE06, DD-PBE0 and HISS are single points at those structures, at 510 eV. DD-PBE0 has 1/ε∞ = 0.275 of exact exchange, by the film's calculated ε∞, and HISS is a double range-separated hybrid. An even number of electrons was relaxed without spin, and then tested for a lower magnetic state in r²SCAN, but in the hybrids only at saddles with a narrow gap. \"HSE06, relaxed\" is no single point, but has each structure converged again in HSE06. At each charge DFT relaxed starting structures about the site, and for a full shell that stayed there a learned potential proposed more. The lowest form at the site was taken, which needn't be the lowest in the cell. Where hops were searched, it then settled, step by step, into any lower minimum that it reaches with its electrons kept, either over less than 0.2 eV or, if that minimum is no hop away, by a way no higher than its lowest hop. Values are for the settled form unless they say otherwise. H was searched throughout one sphere, of radius 3.5 Å about an O, so its forms lie at different places. At +1 it's a hydroxyl. At −1 it was searched as H⁻ on metal, and separately as a hydroxyl beside two electrons that metals trap within 4.2 Å of the H, and a level takes the lower of those in each method unless it says otherwise. That second search mostly began by drawing two metals together as the O between them made way. It had no learned potential, hops or settling, so how fast its form arises is unknown, and charge 0 wasn't started from it. A hop moves an O or H by over 1.5 Å to another site, or changes what an H is bonded to. It keeps any trapped electrons at every minimum and saddle on its way, and in r²SCAN has a barrier back of at least 0.15 eV. Its barrier is r²SCAN's highest saddle over the start, with no zero-point energy or correction for images. Where it has several, those within 0.1 eV of that one were tested too, and some lower ones, as where its prefactor is large. Its rate adds the waiting time over any of them that lengthens the wait by a quarter or more in some method. An untested one may still be the slowest. A rate is along that one way, and counts no time in any minimum but the start. A hop's end may fall further. A single hop may be undone, so these aren't the activation energies of diffusion. Climbing-image nudged elastic bands (NEBs) ran towards the likeliest neighbouring minima. A saddle was sought at each hump, and any that converged was relaxed down both sides, until saddles, or NEBs with no hump, joined the two ends, or a few rounds had run. The lowest hops found are given, with each sort of end in turn. Rates are from harmonic transition-state theory with quantum modes and no thermal expansion, times Skodje and Truhlar's tunnelling factor for a parabolic barrier. A prefactor is one saddle's rate divided by exp(−barrier/kT), so it includes the zero-point energy, which the barrier leaves out. Every method's rate has r²SCAN's prefactor, in which any other mode within 15 cm⁻¹ of zero counts as 15. The modes are the whole cell's, at the lower cutoff. Structures and charges are r²SCAN's. In, Ga and Zn count as bonded to O within 2.65, 2.35 and 2.5 Å, and to H within 2.45, 2.2 and 2.25. A bond to O is broken or made if it passes that by 0.15 Å on both sides. Coordinates are in Å from the O, the vacant site, the H or the middle of two H.", "film's_making": "The film is modelled by 8 cubic, periodic and stoichiometric cells of 168 atoms, with no surface and no hydrogen of their own. A learned potential cooled each from a melt, at 3 K/ps from 1,900 to 700 K, at no pressure. r²SCAN relaxed the cells to zero pressure, though a cube keeps a shear stress of about 1 GPa, and aged them: it put a vacancy (neutral, and +2) or a proton at each O, or a hydride beside each metal atom, relaxed, undid that and relaxed again, and kept any form that was over 0.04 eV lower with no O–O or metal–metal bond. A wider search can still find lower ones. A sputtered or ALD film isn't made so, and its structure may differ.", "known_errors": "At 34 sites r²SCAN's search was repeated with twice the effort and another seed. Of their 50 lowest barriers, 37 stayed within 0.05 eV. The rest moved by a median of 24%, and three several-fold, mostly as the defect began in another form. At the full cutoff and with opposite finite differences, 12 hops' r²SCAN prefactors moved by 0.08 of a decade (root mean square; 20%), but the harmonic approximation itself wasn't tested. Converged again in cells eight times as large, in r²SCAN at the lower cutoff, 61 barriers moved by 0.10 eV (root mean square; 12% of their mean), and most where the defect rearranges the film widely. Nine more had saddles whose filled level lay over r²SCAN's conduction edge or within 0.3 eV of it, and at least four of those ionised. Even with their electrons kept at the defect, the nine fell by 25% on average (17% in HSE06 at those structures), and two by over 75%. At the same structures, 31 r²SCAN barriers differed in VASP by 0.05 eV (root mean square; 6%). Against the RPA at the same structures, 36 barriers of defects with H were on average 12% lower in r²SCAN, and 7 to 8% in HSE06 and DD-PBE0, while HISS's scattered by 12%. For 24 of bare vacancies, the root mean square difference was 5% in HSE06 and DD-PBE0, 10% in r²SCAN and 14% in HISS. ", "lab_check": "We found no measurement of single hops in a film, or of H⁻'s, so only H⁺'s long-range diffusion was tested. For H⁺ in crystalline In₂O₃, HSE06's diffusivity at 450 °C was 6 times the measured one, within our bar of 30 times, but its activation energy was 44% (0.21 eV) too high, which misses our bar of 25%. In amorphous InGaZnO₄, HSE06's diffusivity (a geometric mean of eight cells) was off from four measured ones by a factor of 12 (from the logarithms' root mean square), within the bar of 30, being about 12 times too low at 100 °C and 19 times too high at 400. Its activation energy was 54% (0.44 eV) over the slope through those four, which misses the bar of 25%, and the other methods' were 46 to 68% over. The search was widened after the first comparison, in which HSE06 had a factor of 14 and 61%. The four are from one study, by way of a later paper's figure, of films rich in H whose ratio we took to be 1:1:1, and don't lie on one line: deuterium's slope up to 200 °C is 0.89 eV, and H's from 300 °C is 1.29. In crystalline ZnO, where we set no bar as measured slopes disagree, HSE06's diffusivity at 300 °C was about 85 times two measured ones, which traps may lower. Models of films' anneals and transistors' drift that were built on like calculations have missed their tests against measurements.", "cell": {"atoms": "In24 Ga24 Zn24 O96", "side_Å": 12.88, "film's_density_g/cm³": 5.88}, "site": "cell 5, site 112, an O that was chosen at random, apart from its cell's others", "charges": [{"charge": "+1", "start": {"hydrogen_is": "a hydroxyl", "hydrogen": [{"nearest_O_Å": 0.973, "next_O_Å": 2.37, "between_those_O_Å": 3.26, "nearest_O's_metals": "Zn at 2.05 Å (5 O), Zn at 2.08 Å (5 O), In at 2.34 Å (5 O)", "Bader_charge_e": 0.58}]}, "search": "16 relaxations at neighbouring places, 24 NEBs and 21 saddles", "hops": [{"hop": "the proton moves to another O", "found_by": "the search from cell 5, site 91, which reached this same start", "saddles_on_the_way": 5, "at_the_highest": "H turns on its O", "H_moves_Å": [5.21], "film's_change": {"furthest_move": "Zn by 1.27 Å", "move_over_0.5_Å": "2 Zn and 1 O", "bonds_broken": "2 Zn–O", "bonds_made": "2 Zn–O"}, "saddle": {"its_unstable_mode_moves_most": "H", "hydrogen": [{"nearest_O_Å": 0.965, "next_O_Å": 2.18, "between_those_O_Å": 3.09, "nearest_O's_metals": "Ga at 1.86 Å (4 O), Zn at 1.94 Å (4 O)", "Bader_charge_e": 0.58}], "atoms_within_3.5_Å_of_the_moving_H_xyz": "H 0.00 0.00 0.00; O -0.15 -0.83 0.46; O 0.81 1.28 -1.58; O 1.50 1.61 0.96; Ga 1.23 -2.05 0.24; Zn -1.51 -0.54 1.82; Ga 2.26 0.74 -0.50; Zn -0.45 0.01 -2.51; Zn 0.09 2.64 0.08; O -2.16 -0.06 -1.72; O 2.44 -1.08 -0.76; O -1.78 2.45 0.30; Ga -2.82 1.09 -0.51; O -0.76 1.05 2.81; O -3.19 0.25 1.11; In 1.43 1.12 2.95; O 0.54 -3.33 -0.85", "imaginary_wavenumber_cm⁻¹": 188}, "end": {"hydrogen_is": "a hydroxyl", "hydrogen": [{"nearest_O_Å": 0.977, "next_O_Å": 1.99, "between_those_O_Å": 2.8, "nearest_O's_metals": "Ga at 1.87 Å (4 O), Zn at 1.95 Å (4 O)", "Bader_charge_e": 0.61}]}, "end_over_the_start_eV": {"r²SCAN": 0.63, "HSE06": 0.58, "DD-PBE0": 0.57, "HISS": 0.5, "HSE06, relaxed": 0.58}, "barrier_eV": {"r²SCAN": 0.9, "HSE06": 0.85, "DD-PBE0": 0.83, "HISS": 0.74, "HSE06, relaxed": 0.85}, "barrier's_range_across_methods": {"eV": 0.16, "percent_of_their_mean": 19}, "repeats": [{"method": "Exact exchange with RPA correlation in our DFT code, on r²SCAN's orbitals, with a screening cutoff of 200 eV and at the same k-point and structures. The program warns of so coarse a mesh, but in one InGaZnO₄ cell a 2×2×2 one moved a level and two barriers by under 0.01 eV (about 1% of a barrier).", "barrier_eV": 0.91}], "zero-point_change_eV": 0.03, "other_saddles_that_slow_it": [{"over_r²SCAN's_highest_eV": {"r²SCAN": -0.07, "HSE06": -0.06, "DD-PBE0": -0.04, "HISS": 0.0}, "imaginary_wavenumber_cm⁻¹": 94, "zero-point_change_eV": 0.03, "prefactor_THz": {"100 °C": 1.7, "250 °C": 2.0, "400 °C": 2.2}}], "rates": {"100 °C": {"prefactor_THz": 5.7, "log10_of_the_rate_per_second": {"r²SCAN": 0.5, "HSE06": 1.1, "DD-PBE0": 1.3, "HISS": 2.1, "HSE06, relaxed": 1.1}, "range_in_decades": 1.6, "H's_rate_over_D's": 1.1}, "250 °C": {"prefactor_THz": 7.4, "log10_of_the_rate_per_second": {"r²SCAN": 4.0, "HSE06": 4.4, "DD-PBE0": 4.5, "HISS": 5.0, "HSE06, relaxed": 4.4}, "range_in_decades": 1.1, "H's_rate_over_D's": 1.1}, "400 °C": {"prefactor_THz": 8.3, "log10_of_the_rate_per_second": {"r²SCAN": 5.9, "HSE06": 6.2, "DD-PBE0": 6.3, "HISS": 6.7, "HSE06, relaxed": 6.2}, "range_in_decades": 0.8, "H's_rate_over_D's": 1.1}}, "notes": ["Its rates, and H's over D's (in r²SCAN), count the other saddle given too, while the barrier and the prefactor beside them are those of r²SCAN's highest alone. A height over it is from single points at both saddles, as the search left them, with spin tested only at a narrow gap. Relaxed HSE06 takes HSE06's."]}, {"hop": "the proton moves to another O", "found_by": "the search from cell 5, site 91, which reached this same start", "saddles_on_the_way": 5, "at_the_highest": "a rearrangement on the way", "H_moves_Å": [4.68], "film's_change": {"furthest_move": "In by 0.32 Å", "bonds_broken": "1 Zn–O"}, "saddle": {"its_unstable_mode_moves_most": "Zn", "hydrogen": [{"nearest_O_Å": 0.998, "next_O_Å": 1.78, "between_those_O_Å": 2.77, "nearest_O's_metals": "Ga at 1.89 Å (4 O), In at 2.21 Å (5 O)", "Bader_charge_e": 0.61}], "moving_O's_metals": "Ga at 1.80 Å (4 O), Zn at 1.92 Å (4 O)", "atoms_within_3.5_Å_of_the_moving_O_xyz": "O 0.00 0.00 0.00; H 0.63 0.01 1.66; Ga 1.19 -1.30 -0.36; Zn -1.74 -0.66 0.45; Zn -0.31 0.59 -2.64; Ga 2.16 1.43 -0.89; O 0.94 0.07 2.61; O 2.44 -0.34 -1.35; O 1.57 2.53 0.48; O 0.48 -2.58 -1.49; O 0.84 2.06 -2.11; O 2.03 -2.21 0.97; O -1.72 -1.27 2.34; O -2.15 0.59 -2.26; O -3.14 0.85 0.49; O -2.25 -2.47 -0.22; Zn 0.07 3.35 -0.47", "imaginary_wavenumber_cm⁻¹": 80}, "end": {"hydrogen_is": "a hydroxyl", "hydrogen": [{"nearest_O_Å": 0.984, "next_O_Å": 1.82, "between_those_O_Å": 2.77, "nearest_O's_metals": "Ga at 1.92 Å (4 O), In at 2.24 Å (5 O), Zn at 2.49 Å (4 O)", "Bader_charge_e": 0.61}]}, "end_over_the_start_eV": {"r²SCAN": 0.62, "HSE06": 0.6, "DD-PBE0": 0.6, "HISS": 0.55, "HSE06, relaxed": 0.59}, "barrier_eV": {"r²SCAN": 1.05, "HSE06": 1.06, "DD-PBE0": 1.07, "HISS": 1.1, "HSE06, relaxed": 1.06}, "barrier's_range_across_methods": {"eV": 0.05, "percent_of_their_mean": 5}, "zero-point_change_eV": 0.0, "rates": {"100 °C": {"prefactor_THz": 6.3, "log10_of_the_rate_per_second": {"r²SCAN": -1.3, "HSE06": -1.6, "DD-PBE0": -1.7, "HISS": -2.0, "HSE06, relaxed": -1.5}, "range_in_decades": 0.7, "H's_rate_over_D's": 1.1}, "250 °C": {"prefactor_THz": 6.4, "log10_of_the_rate_per_second": {"r²SCAN": 2.7, "HSE06": 2.5, "DD-PBE0": 2.4, "HISS": 2.2, "HSE06, relaxed": 2.6}, "range_in_decades": 0.5, "H's_rate_over_D's": 1.1}, "400 °C": {"prefactor_THz": 6.2, "log10_of_the_rate_per_second": {"r²SCAN": 5.0, "HSE06": 4.8, "DD-PBE0": 4.7, "HISS": 4.6, "HSE06, relaxed": 4.9}, "range_in_decades": 0.4, "H's_rate_over_D's": 1.1}}}, {"hop": "the proton moves to another O", "saddles_on_the_way": 1, "H_moves_Å": [2.16], "film's_change": {"furthest_move": "Zn by 1.13 Å", "move_over_0.5_Å": "1 Zn and 1 O", "bonds_broken": "1 Ga–O and 2 Zn–O", "bonds_made": "1 Zn–O"}, "saddle": {"its_unstable_mode_moves_most": "H", "hydrogen": [{"nearest_O_Å": 1.217, "next_O_Å": 1.25, "between_those_O_Å": 2.46, "nearest_O's_metals": "Ga at 1.91 Å (4 O), Zn at 1.91 Å (4 O), Zn at 2.49 Å (5 O)", "Bader_charge_e": 0.6}], "atoms_within_3.5_Å_of_the_moving_H_xyz": "H 0.00 0.00 0.00; O -0.43 0.48 -1.03; O 0.26 -0.59 1.07; Zn -1.85 0.00 0.96; Zn 1.33 0.90 -1.62; Zn -0.30 -2.36 0.06; O -2.13 -1.51 -0.38; Ga -1.67 -0.64 -1.97; O 2.73 0.00 -0.54; In 2.52 -0.60 1.40; O 1.01 -2.44 -1.31; O -2.75 1.57 0.38; Zn -0.16 -0.70 3.19; O -2.14 -1.11 2.45", "imaginary_wavenumber_cm⁻¹": 959}, "end": {"hydrogen_is": "a hydroxyl", "hydrogen": [{"nearest_O_Å": 0.997, "next_O_Å": 1.75, "between_those_O_Å": 2.74, "nearest_O's_metals": "Zn at 1.95 Å (4 O), Ga at 1.96 Å (4 O)", "Bader_charge_e": 0.59}]}, "end_over_the_start_eV": {"r²SCAN": 0.99, "HSE06": 0.94, "DD-PBE0": 0.92, "HISS": 0.84, "HSE06, relaxed": 0.93}, "barrier_eV": {"r²SCAN": 1.15, "HSE06": 1.13, "DD-PBE0": 1.12, "HISS": 1.08, "HSE06, relaxed": 1.13}, "barrier's_range_across_methods": {"eV": 0.07, "percent_of_their_mean": 6}, "zero-point_change_eV": -0.09, "rates": {"100 °C": {"prefactor_THz": 450.0, "log10_of_the_rate_per_second": {"r²SCAN": -0.9, "HSE06": -0.6, "DD-PBE0": -0.5, "HISS": 0.0, "HSE06, relaxed": -0.6}, "range_in_decades": 1.0, "H's_rate_over_D's": 4.4}, "250 °C": {"prefactor_THz": 160.0, "log10_of_the_rate_per_second": {"r²SCAN": 3.1, "HSE06": 3.3, "DD-PBE0": 3.4, "HISS": 3.8, "HSE06, relaxed": 3.3}, "range_in_decades": 0.7, "H's_rate_over_D's": 3.0}, "400 °C": {"prefactor_THz": 95.0, "log10_of_the_rate_per_second": {"r²SCAN": 5.3, "HSE06": 5.5, "DD-PBE0": 5.6, "HISS": 5.9, "HSE06, relaxed": 5.5}, "range_in_decades": 0.5, "H's_rate_over_D's": 2.4}}}, {"hop": "the proton moves to another O", "saddles_on_the_way": 1, "H_moves_Å": [3.0], "film's_change": {"furthest_move": "O by 0.60 Å", "move_over_0.5_Å": "1 O", "bonds_broken": "1 Zn–O"}, "saddle": {"its_unstable_mode_moves_most": "H", "hydrogen": [{"nearest_O_Å": 1.175, "next_O_Å": 1.3, "between_those_O_Å": 2.43, "nearest_O's_metals": "Zn at 2.00 Å (5 O), Zn at 2.02 Å (4 O), In at 2.31 Å (5 O)", "Bader_charge_e": 0.58}], "atoms_within_3.5_Å_of_the_moving_H_xyz": "H 0.00 0.00 0.00; O 1.01 0.49 -0.36; O -1.27 -0.08 0.26; Zn -0.58 1.19 -1.36; Zn 1.04 0.48 1.66; O 0.80 -1.49 2.00; In -1.41 -2.18 0.73; O 0.39 -2.61 -0.56; O -1.22 -0.52 -2.48; O -0.33 1.48 2.53; Ga 1.80 -2.32 0.64; Zn 0.21 -2.01 -2.43; In -2.57 0.65 1.86; In 3.31 0.48 -0.51; O 2.95 0.99 1.57", "imaginary_wavenumber_cm⁻¹": 1035}, "end": {"hydrogen_is": "a hydroxyl", "hydrogen": [{"nearest_O_Å": 0.974, "next_O_Å": 1.9, "between_those_O_Å": 2.83, "nearest_O's_metals": "In at 2.17 Å (6 O), In at 2.21 Å (6 O), Zn at 2.47 Å (5 O)", "Bader_charge_e": 0.55}]}, "end_over_the_start_eV": {"r²SCAN": 0.68, "HSE06": 0.69, "DD-PBE0": 0.69, "HISS": 0.67, "HSE06, relaxed": 0.68}, "barrier_eV": {"r²SCAN": 1.17, "HSE06": 1.2, "DD-PBE0": 1.22, "HISS": 1.28, "HSE06, relaxed": 1.2}, "barrier's_range_across_methods": {"eV": 0.1, "percent_of_their_mean": 9}, "zero-point_change_eV": -0.11, "rates": {"100 °C": {"prefactor_THz": 500.0, "log10_of_the_rate_per_second": {"r²SCAN": -1.1, "HSE06": -1.6, "DD-PBE0": -1.8, "HISS": -2.5, "HSE06, relaxed": -1.5}, "range_in_decades": 1.4, "H's_rate_over_D's": 5.4}, "250 °C": {"prefactor_THz": 130.0, "log10_of_the_rate_per_second": {"r²SCAN": 2.8, "HSE06": 2.5, "DD-PBE0": 2.4, "HISS": 1.8, "HSE06, relaxed": 2.5}, "range_in_decades": 1.0, "H's_rate_over_D's": 3.2}, "400 °C": {"prefactor_THz": 67.0, "log10_of_the_rate_per_second": {"r²SCAN": 5.1, "HSE06": 4.8, "DD-PBE0": 4.7, "HISS": 4.3, "HSE06, relaxed": 4.8}, "range_in_decades": 0.8, "H's_rate_over_D's": 2.5}}}, {"hop": "the proton moves to another O", "saddles_on_the_way": 1, "H_moves_Å": [3.38], "film's_change": {"furthest_move": "O by 0.54 Å", "move_over_0.5_Å": "1 O"}, "saddle": {"its_unstable_mode_moves_most": "H", "hydrogen": [{"nearest_O_Å": 1.119, "next_O_Å": 1.41, "between_those_O_Å": 2.42, "nearest_O's_metals": "Ga at 1.91 Å (4 O), Zn at 2.09 Å (4 O), In at 2.16 Å (5 O)", "Bader_charge_e": 0.62}], "atoms_within_3.5_Å_of_the_moving_H_xyz": "H 0.00 0.00 0.00; O 0.96 0.30 -0.50; O -0.76 -0.02 1.18; In 1.43 -0.01 1.59; Zn -0.24 1.45 -1.76; O -0.38 -1.99 -1.47; O -2.05 1.18 -1.32; Ga 1.85 -0.52 -1.97; Zn -2.65 0.47 0.66; O 0.56 0.16 -3.16; Zn -1.96 -2.58 -0.55; O 1.36 -1.99 2.33; Zn -1.40 -0.14 3.09", "imaginary_wavenumber_cm⁻¹": 744}, "end": {"hydrogen_is": "a hydroxyl", "hydrogen": [{"nearest_O_Å": 1.045, "next_O_Å": 1.52, "between_those_O_Å": 2.51, "nearest_O's_metals": "Ga at 1.92 Å (4 O), Zn at 2.10 Å (4 O), In at 2.17 Å (5 O)", "Bader_charge_e": 0.63}]}, "end_over_the_start_eV": {"r²SCAN": 0.87, "HSE06": 0.88, "DD-PBE0": 0.88, "HISS": 0.91, "HSE06, relaxed": 0.88}, "barrier_eV": {"r²SCAN": 1.25, "HSE06": 1.32, "DD-PBE0": 1.34, "HISS": 1.43, "HSE06, relaxed": 1.32}, "barrier's_range_across_methods": {"eV": 0.18, "percent_of_their_mean": 14}, "zero-point_change_eV": -0.13, "rates": {"100 °C": {"prefactor_THz": 620.0, "log10_of_the_rate_per_second": {"r²SCAN": -2.1, "HSE06": -3.1, "DD-PBE0": -3.3, "HISS": -4.5, "HSE06, relaxed": -3.1}, "range_in_decades": 2.5, "H's_rate_over_D's": 3.7}, "250 °C": {"prefactor_THz": 200.0, "log10_of_the_rate_per_second": {"r²SCAN": 2.3, "HSE06": 1.6, "DD-PBE0": 1.4, "HISS": 0.5, "HSE06, relaxed": 1.5}, "range_in_decades": 1.7, "H's_rate_over_D's": 2.6}, "400 °C": {"prefactor_THz": 110.0, "log10_of_the_rate_per_second": {"r²SCAN": 4.7, "HSE06": 4.1, "DD-PBE0": 4.0, "HISS": 3.3, "HSE06, relaxed": 4.1}, "range_in_decades": 1.4, "H's_rate_over_D's": 2.2}}}]}, {"charge": "−1", "start": {"hydrogen_is": "H on metal", "hydrogen": [{"nearest_O_Å": 2.733, "its_metals": "Zn at 1.65 Å (4 O), Zn at 1.82 Å (5 O)", "Bader_charge_e": -0.43}]}, "search": "22 relaxations at neighbouring places, 13 NEBs and 20 saddles", "ionising": "It can give electrons to the conduction band, as it becomes a hydroxyl. In r²SCAN the lowest such way found has its top 1.76 eV over the start. That is only an upper bound, and has no rate, since the band lies well over its true edge at this k-point.", "hops": [{"hop": "H moves among the metals", "saddles_on_the_way": 1, "at_the_highest": "a rearrangement on the way", "H_moves_Å": [2.63], "film's_change": {"furthest_move": "O by 1.34 Å", "move_over_0.5_Å": "2 O and 1 In", "bonds_broken": "1 In–O, 1 Ga–O and 1 Zn–O", "bonds_made": "1 Ga–O and 1 Zn–O"}, "saddle": {"its_unstable_mode_moves_most": "O", "hydrogen": [{"nearest_O_Å": 2.208, "its_metals": "In at 1.75 Å (5 O)", "Bader_charge_e": -0.36}], "moving_O's_metals": "Zn at 2.01 Å (5 O), Zn at 2.02 Å (4 O), In at 2.16 Å (5 O), Ga at 2.32 Å (5 O), Zn at 2.46 Å (5 O)", "atoms_within_3.5_Å_of_the_moving_O_xyz": "O 0.00 0.00 0.00; Zn -0.63 0.52 1.84; Zn -0.79 -1.17 -1.45; In 1.97 0.88 0.07; Ga 0.48 -2.01 1.04; Zn -2.02 1.25 -0.65; O -1.00 -2.51 -0.07; O -2.61 0.24 0.91; O 2.34 -1.24 0.87; O -0.59 -1.41 2.48; O 1.37 0.96 2.40; H 1.49 2.55 0.35; O 2.15 1.17 -2.00; O 0.41 -1.21 -2.91; O -2.60 -0.30 -1.88; O -1.19 1.90 -2.55", "imaginary_wavenumber_cm⁻¹": 140}, "end": {"hydrogen_is": "H on metal", "hydrogen": [{"nearest_O_Å": 2.203, "its_metals": "In at 1.74 Å (5 O)", "Bader_charge_e": -0.35}]}, "end_over_the_start_eV": {"r²SCAN": 1.03, "HSE06": 0.91, "DD-PBE0": 0.9, "HISS": 0.85, "HSE06, relaxed": 0.9}, "barrier_eV": {"r²SCAN": 1.21, "HSE06": 1.15, "DD-PBE0": 1.15, "HISS": 1.18, "HSE06, relaxed": 1.14}, "barrier's_range_across_methods": {"eV": 0.07, "percent_of_their_mean": 6}, "zero-point_change_eV": -0.01, "rates": {"100 °C": {"prefactor_THz": 4.1, "log10_of_the_rate_per_second": {"r²SCAN": -3.7, "HSE06": -2.9, "DD-PBE0": -2.9, "HISS": -3.3, "HSE06, relaxed": -2.8}, "range_in_decades": 1.0, "H's_rate_over_D's": 1.1}, "250 °C": {"prefactor_THz": 4.2, "log10_of_the_rate_per_second": {"r²SCAN": 1.0, "HSE06": 1.6, "DD-PBE0": 1.5, "HISS": 1.3, "HSE06, relaxed": 1.7}, "range_in_decades": 0.7, "H's_rate_over_D's": 1.0}, "400 °C": {"prefactor_THz": 4.2, "log10_of_the_rate_per_second": {"r²SCAN": 3.6, "HSE06": 4.0, "DD-PBE0": 4.0, "HISS": 3.8, "HSE06, relaxed": 4.1}, "range_in_decades": 0.5, "H's_rate_over_D's": 1.0}}}, {"hop": "H moves among the metals", "saddles_on_the_way": 2, "H_moves_Å": [3.81], "film's_change": {"furthest_move": "O by 1.48 Å", "move_over_0.5_Å": "4 O, 1 In and 1 Zn", "bonds_broken": "1 In–O, 2 Ga–O and 2 Zn–O", "bonds_made": "1 Ga–O and 3 Zn–O"}, "saddle": {"its_unstable_mode_moves_most": "H", "hydrogen": [{"nearest_O_Å": 2.209, "its_metals": "Ga at 1.73 Å (4 O), In at 2.26 Å (5 O)", "Bader_charge_e": -0.46}], "atoms_within_3.5_Å_of_the_moving_H_xyz": "H 0.00 0.00 0.00; Ga -1.60 0.54 -0.35; O 1.40 1.70 0.10; O -1.70 -1.38 0.34; In -0.74 -0.55 2.07; Ga 2.26 0.11 0.03; Zn -0.42 -2.11 -1.02; O 1.79 -1.49 -0.77; O -1.62 1.39 1.38; O -0.94 1.72 -1.67; Zn 0.94 2.29 -1.70; In 0.52 2.48 1.78; O 0.67 -2.04 2.39; O 0.63 0.67 3.27; O 2.99 -0.18 1.73", "imaginary_wavenumber_cm⁻¹": 234}, "end": {"hydrogen_is": "H on metal", "hydrogen": [{"nearest_O_Å": 2.294, "its_metals": "Ga at 1.75 Å (4 O), In at 1.82 Å (5 O)", "Bader_charge_e": -0.46}]}, "end_over_the_start_eV": {"r²SCAN": 1.21, "HSE06": 1.17, "DD-PBE0": 1.19, "HISS": 1.3, "HSE06, relaxed": 1.17}, "barrier_eV": {"r²SCAN": 1.84, "HSE06": 1.78, "DD-PBE0": 1.8, "HISS": 1.88, "HSE06, relaxed": 1.78}, "barrier's_range_across_methods": {"eV": 0.1, "percent_of_their_mean": 6}, "zero-point_change_eV": -0.01, "rates": {"100 °C": {"prefactor_THz": 3.1, "log10_of_the_rate_per_second": {"r²SCAN": -12.4, "HSE06": -11.5, "DD-PBE0": -11.8, "HISS": -12.9, "HSE06, relaxed": -11.6}, "range_in_decades": 1.4, "H's_rate_over_D's": 1.3}, "250 °C": {"prefactor_THz": 3.0, "log10_of_the_rate_per_second": {"r²SCAN": -5.3, "HSE06": -4.7, "DD-PBE0": -4.8, "HISS": -5.6, "HSE06, relaxed": -4.7}, "range_in_decades": 1.0, "H's_rate_over_D's": 1.2}, "400 °C": {"prefactor_THz": 3.0, "log10_of_the_rate_per_second": {"r²SCAN": -1.3, "HSE06": -0.9, "DD-PBE0": -1.0, "HISS": -1.6, "HSE06, relaxed": -0.9}, "range_in_decades": 0.8, "H's_rate_over_D's": 1.2}}}]}], "note_on_the_runs": "A run of rough relaxations has up to four, with the time of all and the steps of the longest.", "run_times": ["rough r²SCAN relaxations of a search, in our DFT code, 12 runs (169 atoms): 67 to 551 s each on 8 vCPUs (AMD EPYC, Intel Xeon).", "rough r²SCAN bands, with their saddles and descents, in our DFT code, 93 runs (169 atoms): 139 to 2,216 s each on 8 vCPUs (AMD EPYC, Intel Xeon).", "r²SCAN saddle search and single point, in our DFT code, 10 runs (169 atoms): 227 to 747 s each on 8 vCPUs (AMD EPYC, AMD EPYC 9755).", "single points in HSE06, DD-PBE0, HISS, with the search for lower states, in our DFT code, 16 runs (169 atoms): 37 to 60 s each on one H200.", "HSE06 saddle search and single point, in our DFT code, 8 runs (169 atoms): 26 to 41 s each on one H200.", "r²SCAN relaxation and single point, in our DFT code, 9 runs (169 atoms): 186 to 261 s each on 8 vCPUs (AMD EPYC, AMD EPYC 9755, Intel Xeon).", "HSE06 relaxation and single point, in our DFT code, 8 runs (169 atoms): 21 to 33 s each on one H200.", "the whole cell's rough r²SCAN force constants, by finite differences, in our DFT code, 11 runs (169 atoms): 153 to 206 s each on one H200.", "a rough r²SCAN saddle and its descents, in our DFT code, 2 runs (169 atoms): 416 to 452 s each on 4 vCPUs (AMD EPYC, Intel Xeon).", "single points in HSE06, DD-PBE0, HISS, with the search for lower states, in our DFT code, 2 runs (169 atoms): 39 to 40 s each on one H100.", "HSE06 saddle search and single point, in our DFT code (169 atoms): 32 s on one H100.", "HSE06 relaxation and single point, in our DFT code (169 atoms): 23 s on one H100.", "the whole cell's rough r²SCAN force constants, by finite differences, in our DFT code, 3 runs (169 atoms): 165 to 187 s each on one H100.", "single point with r²SCAN, then the RPA, in our DFT code (169 atoms): 87 s on one H200.", "single point with r²SCAN, then the RPA, in our DFT code (169 atoms): 92 s on one H100.", "single points in r²SCAN, HSE06, DD-PBE0, HISS, with the search for lower states, in our DFT code, 4 runs (169 atoms): 46 to 56 s each on one H100."]}